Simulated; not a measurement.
{"formula": "Tl2EuP2S7", "space_group": "P-1", "property": "band gap", "method": {"name": "HSE06, without phonons or spin–orbit coupling", "program": "our DFT code", "known_error": "In our tests on three rock-salt chalcogenides of divalent europium, HSE06's gap was 1 to 1.5 eV narrower than the measured one, and we have no test on its other compounds."}, "notes": ["The least direct gap is taken within one spin.", "With divalent europium this gap depends on the code: VASP's is usually about 0.3 eV narrower than our DFT code's.", "Spin–orbit coupling, which is left out, may narrow or close this gap.", "In our tests on 202 insulators with thallium, it took 0.15 eV off the gap in the median, and up to 1.0.", "HSE06's band edges were sought on its k-mesh, at points where the ground state's bands lie at or near their edges, and where its own levels pointed to a narrower gap. So a place that symmetry doesn't fix is usually taken from those bands, and is only rough.", "HSE06 with spin–orbit coupling isn't set up here for magnets.", "Coordinates of k are in the reciprocal axes of the conventional cell.", "The remaining notes are on the crystal's structure and ground state.", "r²SCAN can make the volume of a compound of divalent Eu 5% too small."], "caution": "The crystal's structure or ground state is in some doubt; see the notes after the results.", "structure": {"cell": {"a": 6.673, "b": 9.33, "c": 10.435, "alpha": 72.13, "beta": 74.7, "gamma": 89.71}, "sites": [["Tl", "2i", 0.0335, 0.2596, 0.4737], ["Tl", "2i", 0.3147, 0.6782, 0.8757], ["Eu", "2i", 0.3937, 0.1586, 0.8024], ["P", "2i", 0.1584, 0.0661, 0.1693], ["P", "2i", 0.4436, 0.5305, 0.5966], ["S", "2i", 0.1433, 0.9752, 0.7112], ["S", "2i", 0.1562, 0.4232, 0.694], ["S", "2i", 0.2077, 0.276, 0.0276], ["S", "2i", 0.24, 0.9066, 0.0703], ["S", "2i", 0.3398, 0.0512, 0.3015], ["S", "2i", 0.3586, 0.5528, 0.2856], ["S", "2i", 0.4561, 0.7573, 0.526]], "relaxed_in": "r²SCAN+rVV10", "starting_structure": "a guess, made by putting other elements into another crystal's structure, and relaxing or resizing it with learned potentials"}, "values": {"band_gap_eV": 0.38, "gap_type": "indirect", "valence_top_at": "near k = (0.01, 0.45, 0.14)", "conduction_bottom_at": "zone-boundary point k = (0.5, 0, 0)", "least_direct_gap_eV": 0.48, "least_direct_gap_at": "Γ", "band_gap_with_spin_orbit_eV": null}, "ground_state": {"method": "r²SCAN+rVV10", "program": "our DFT code", "energy_above_hull_meV_per_atom": 1, "band_gap_eV": 0.0, "band_gap_with_spin_orbit_eV": 0.0, "magnetic_order": "ferromagnetic", "kind_of_order_is_decided_in_this_method": false}, "notes_on_the_results": {"notes": ["Both edges belong to the majority spin.", "The remaining notes are on the crystal's structure and ground state.", "The crystal's relaxation began in space group C2/m with 24 atoms in the primitive cell, and didn't keep that symmetry.", "The magnetic order is undecided, since an order that lay near or below parallel spins in rougher runs has no final run on this structure.", "The ground state's Fermi level lies about 0.2 eV below a gap of about 2.3 eV, with 2 holes between them for every 24 atoms. r²SCAN puts europium's filled 4f states too high, which often closes a gap, and then makes its magnetic order unreliable. In that functional the crystal's electrons nearly fill whole bands, so the real one may well be a semiconductor.", "r²SCAN+rVV10 can choose the wrong magnetic order in a metal."]}, "run_times": {"this_property": ["Our DFT code, HSE06 single point with band energies, 3 runs (24 atoms, 24 k-points, spin-polarised): from 1.8 min to 2.3 min (both of those: bands at 9 k-points) on 32 vCPUs (Intel Xeon), summing to 6.1 min.", "Our DFT code, PBEsol+U single point (24 atoms, 6 k-points, spin-polarised): 28 s on 4 vCPUs (AMD EPYC).", "Our DFT code, PBEsol+U search for the lowest filling of the orbitals (24 atoms, 6 k-points, spin-polarised, light settings): 3.5 min on 4 vCPUs (Intel Xeon).", "Our DFT code, PBEsol+U single point (24 atoms, 6 k-points, spin-polarised): 21 s on 4 vCPUs (Intel Xeon).", "Together these used 3.6 vCPU-hours."]}}